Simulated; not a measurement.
{"formula": "Sr4As2Te", "space_group": "Fd-3m", "property": "surface energy and band edges", "of": {"face": "(1 1 0)", "terminations": ["half a plane of Sr, with As at 0.31 Å beneath it as cut", "half a plane of Sr, with Sr2AsTe at 2.02 Å beneath it as cut"]}, "method": {"name": "r²SCAN+rVV10 on a slab", "program": "dft"}, "notes": ["The cut leaves half of one plane on each side, and a face that ends in a whole plane can have very different values.", "The cut breaks 5.7 Sr–As (3.10 Å) and 2.4 Sr–Te (3.24 Å) bonds per nm², for the two new faces together.", "The slab's two sides differ, so its energy and stress are their means, and any pair of numbers is in the order of the terminations.", "The slab is bare and stoichiometric. A learned potential (PET-OMat) chose its cut.", "The values leave out spin–orbit coupling.", "The remaining notes are on the crystal's structure and ground state.", "The gap in r²SCAN+rVV10 is typically 20 to 30% too narrow, by our tests."], "caution": "Some of these results are doubtful; see the notes after them.", "structure": {"origin_choice": 2, "cell": {"a": 13.2}, "sites": [["Sr", "32e", 0.2333, 0.2333, 0.2333], ["As", "16c", 0, 0, 0], ["Te", "8b", 0.375, 0.375, 0.375]], "relaxed_in": "r²SCAN+rVV10", "starting_structure": "a calculated one from the Alexandria database", "slab": {"atoms": 70, "thickness_A": 23.3, "surface_cell": {"a": 9.33, "b": 13.2, "gamma": 90.0}}}, "values": {"mean_surface_energy_J_per_m2": null, "ionisation_energy_eV": null, "electron_affinity_eV": null}, "ground_state": {"method": "r²SCAN+rVV10", "program": "dft", "energy_above_hull_meV_per_atom": 102, "magnetic_order": "none"}, "notes_on_the_results": {"notes": ["As cut, the slab has an electric field inside, from a polar cut or from charge that passes between its sides, and it wasn't relaxed. Another termination of this face needn't have one. Such a field tilts a slab's levels, and makes its energy depend on its thickness. So its figures are unreliable, and none is given as a value.", "The remaining notes are on the crystal's structure and ground state.", "The crystal's relaxation began in space group I4_1/amd with 14 atoms in the primitive cell, and ended within 0.03 Å of the higher symmetry of space group Fd-3m."], "on_the_method": {"known_error": "None applies, since it gives no value."}}, "run_times": {"this_property": ["The learned potential PET-OMat, first guess at the structure, which DFT may not use (14 atoms): 8 s on 4 vCPUs (AMD EPYC).", "The learned potential PET-OMat, screening and relaxations of candidate slabs, 3 runs (at most 128 atoms): from 1.9 min (1 face) to 8.4 min (7 faces) on 16 vCPUs (AMD EPYC), summing to 13 min.", "r²SCAN+rVV10 single point, 22 runs: from 17 s (14 atoms, 324 k-points) to 9.1 min (70 atoms, 30 k-points, cell with vacuum) on 16 vCPUs, summing to 54 min.", "r²SCAN+rVV10 single point, 4 runs (14 atoms): from 25 s (36 k-points) to 71 s (72 k-points) on 4 vCPUs (Intel Xeon), summing to 2.9 min.", "r²SCAN+rVV10 relaxation in a fixed cell, 6 runs (cell with vacuum): from 54 s (56 atoms, 2 k-points, 5 steps) to 18 min (84 atoms, 6 k-points, 22 steps) on 16 vCPUs (Intel Xeon), summing to 44 min.", "r²SCAN+rVV10 single point with band energies, 2 runs (84 atoms, cell with vacuum): 5.9 min (6 k-points, bands at 10 k-points) and 11 min (24 k-points, bands at 14 k-points) on 16 vCPUs (Intel Xeon).", "r²SCAN+rVV10 single point with band energies (14 atoms, 16 k-points, bands at 1 k-point): 14 s on 4 vCPUs (Intel Xeon).", "HSE06 single point with band energies (14 atoms, 16 k-points, bands at 1 k-point): 32 s on 16 vCPUs (Intel Xeon).", "HSE06 single point, 2 runs (56 atoms, cell with vacuum): 2.5 min (2 k-points) and 16 min (6 k-points) on 16 vCPUs (Intel Xeon).", "Together these used 39 vCPU-hours.", "These runs were for 7 cuts of its faces together."]}}